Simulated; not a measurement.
{"formula": "TaVRu2", "space_group": "P4/mmm", "property": "Bader charges", "method": {"name": "r²SCAN, with Bader's analysis of the density", "program": "our DFT code", "known_error": "In our tests on over 100 crystals, our DFT code's and VASP's mean charges of an element differed by 0.01 e in the median, and by about 0.3 e at most, in perchlorates, where our DFT code's match a calculation with all the electrons."}, "notes": ["A Bader charge is not an oxidation state: in a salt it's usually smaller, and in an alloy it also counts how the atoms share the space.", "Our own script averages the atoms' charges, and gives any maximum of the density on a bond between two like atoms of a non-metal or metalloid to those atoms.", "Electrons between the atoms, as in an electride, count as an atom's unless the density has a maximum there.", "The values leave out spin–orbit coupling."], "structure": {"cell": {"a": 2.941, "c": 6.721}, "sites": [["Ta", "1a", 0, 0, 0], ["V", "1b", 0, 0, 0.5], ["Ru", "2h", 0.5, 0.5, 0.2821]], "relaxed_in": "r²SCAN", "starting_structure": "a calculated one from the Alexandria database"}, "values": {"mean_charges_e": {"Ta": 1.04, "V": 1.16, "Ru": -1.1}, "mean_basin_volumes_Å3": {"Ta": 14.2, "V": 8.9, "Ru": 17.5}}, "ground_state": {"method": "r²SCAN", "program": "our DFT code", "energy_above_hull_meV_per_atom": 62, "magnetic_order": "none"}, "notes_on_the_results": {"notes": ["The remaining notes are on the crystal's structure and ground state.", "Another structure of this formula, one built by analogy with a form of TaMnRu₂, in space group Fm-3m, lies 16 meV per atom below the crystal."]}, "run_times": {"this_property": ["Our DFT code, r²SCAN single point with Bader charges (4 atoms, 3,584 k-points): 19 s on 4 vCPUs (AMD EPYC)."]}}